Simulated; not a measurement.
{"material": "AlN with Zr on 6.25% of the cation sites and compensating vacancies on 2.08% of the cation sites, as a (0001) film at -3% biaxial strain", "series": ["AlN with 3 X on cation sites and 1 cation vacancy, in a cell of 48 formula units, as a film at -3% strain: the element X changes", "AlN with 3 Zr on cation sites and 1 cation vacancy, in a cell of 48 formula units, as a film: the strain changes"], "method": "Plane-wave PAW DFT in our DFT code, with static nuclei, in a neutral periodic cell of 48 formula units, Al44Zr3N48. Structures were searched with the learned potential PET-MAD, which also proposed the steps, and relaxed on r²SCAN+rVV10's forces at the k-point (¼, ¼, ¼). Values in r²SCAN, PBEsol and LDA are each relaxed again in that functional, on its own lattice, and HSE06's are single points on the r²SCAN+rVV10 structures. Energies, gaps and charges are taken on four k-points that include Γ, after a search for lower electronic states, which also tries spin in the main method, and in the others if the gap is narrow. A gap is between the last filled and the first empty level there, a defect's included. The smooth cutoff is centred at 570 eV, or 510 eV in HSE06. The film is a bulk cell with no surfaces, whose plane is held at this strain from the same composition's stress-free wurtzite phase (positive is tensile). Its height is free. The cations are in one fixed quasi-random arrangement. Coordinations are Hoppe's effective ones, with their weighted bond lengths. The dopants' and vacancies' sites aren't searched again in the reversed state, so it can differ in energy. Uniform reversal is a climbing elastic band on which the columns of atoms along c are held in step. The atoms are otherwise free. A barrier is its top over the starting state. That top wasn't tested for a second unstable direction, so a lower way may lie beside it. The polarisation is half the charge that a reversal moves along c, by Berry phases. Those phases, and the images' and the reversed state's energies, are at (¼, ¼, ¼). The steepest slope is the field along c at which the band's own path would run downhill throughout. Nothing is relaxed in a field, so it only estimates the intrinsic coercive field. Real films switch by nuclei and moving walls, at lower fields. The free path holds no atoms, and its barrier depends on the cell's size. It was searched with PET-MAD, on which its way between the saddles rests. The other methods have only the saddle that is highest in the main one.", "known_errors": ["The checks against measurements give mean differences, for r²SCAN+rVV10 unless another method is named. Our marks were set beforehand. A value's is in brackets, and changes between compositions or stresses have to be within 50% of their size, with 80% going the right way.", "The polarisation, against the remanent one of AlScN, AlBN, AlYN, AlGdN, GaScN and ZnMgO films: 7% off on 15 values (mark 10%); the changes are 37% off; 6 of 6 go the right way. This met our marks.", "The steepest slope of a uniform reversal's energy against its polarisation, in stress-free cells, against alloy films' coercive fields: 4.0 times as large on 9 values (mark 50%). This missed our marks. In clamped AlScN it's 6 times. Films switch by nuclei and moving walls.", "That slope's relative changes, against those of coercive fields: the changes are 39% off; 12 of 14 go the right way. This met our marks.", "Barriers have no measured values. Other dopants weren't checked, nor the effects of vacancies.", "VASP's r²SCAN+rVV10 differs by 1% on 6 barriers (of 228 meV per formula unit on average).", "In undoped crystals, on 24 barriers (of 409 meV per formula unit on average), the differences from the RPA are 3% for r²SCAN+rVV10, 4% for r²SCAN, 8% for PBEsol, 4% for LDA and 2% for HSE06.", "The free path is searched twice, the second time harder, and the lower sound one is kept. ", "Our DFT code warns that the Berry phases' mesh is coarse, but 2×2×4 k-points changed 7 polarisations by 0.2% at most.", "Another quasi-random arrangement of the dopants changed 12 uniform barriers by 4% on average, and 19 meV per formula unit at most."], "starting_state": {"r²SCAN+rVV10": {"a_A": 3.055, "c_A": 5.06, "c_over_a": 1.656, "mean_u": 0.3771, "least_and_most_buckling_of_a_column_A": [0.47, 0.68], "volume_per_cation_site_A3": 20.44, "by_element": {"Al": {"coordination": 4.0, "bond_A": 1.866, "bader_charge_e": 2.5}, "Zr": {"coordination": 3.9, "bond_A": 2.024, "bader_charge_e": 2.28}, "N": {"coordination": 3.9, "bond_A": 1.872, "bader_charge_e": -2.44}}, "mean_stress_in_the_plane_GPa": -14.4}, "gap_eV": {"r²SCAN+rVV10": 2.84, "HSE06": 3.68}}, "uniform_reversal": {"by the layered hexagonal structure": {"motion": "Each buckled layer flattens, and buckles the other way.", "barrier_meV_per_formula_unit": {"r²SCAN+rVV10": 552.5, "r²SCAN": 552.7, "PBEsol": 511.9, "LDA": 526.3, "HSE06": 544.6}, "polarisation_uC_per_cm2": {"r²SCAN+rVV10": 142.6, "r²SCAN": 142.4, "PBEsol": 141.8, "LDA": 143.8}, "steepest_slope_as_a_field_there_and_back_MV_per_cm": {"r²SCAN+rVV10": [44.0, 43.9], "r²SCAN": [44.0, 44.0], "PBEsol": [40.5, 40.4], "LDA": [42.0, 41.9]}, "reversed_state's_energy_meV_per_formula_unit": {"r²SCAN+rVV10": 0.1, "r²SCAN": 0.2, "PBEsol": 0.2, "LDA": 0.2}, "r²SCAN+rVV10": {"anions'_mean_travel_against_the_cations_A": 1.247, "effective_charge_of_an_anion_over_that_travel_e": -2.92, "images": {"charge_switched_uC_per_cm2": [0.0, 7.2, 21.6, 45.0, 74.6, 107.8, 142.6, 177.5, 210.9, 240.7, 264.0, 278.2, 285.2], "energy_meV_per_formula_unit": [0.0, 20.4, 88.5, 213.5, 372.0, 502.8, 552.6, 502.7, 371.0, 211.4, 87.4, 20.2, 0.1], "largest_force_left_eV_per_A": 0.05}}, "top": {"r²SCAN+rVV10": {"a_A": 3.055, "c_A": 4.661, "c_over_a": 1.526, "mean_u": 0.5, "least_and_most_buckling_of_a_column_A": [-0.04, 0.04], "volume_per_cation_site_A3": 18.83, "by_element": {"Al": {"coordination": 3.2, "bond_A": 1.771, "bader_charge_e": 2.52}, "Zr": {"coordination": 3.8, "bond_A": 1.979, "bader_charge_e": 2.29}, "N": {"coordination": 3.2, "bond_A": 1.78, "bader_charge_e": -2.46}}, "mean_stress_in_the_plane_GPa": -48.8}, "gap_eV": {"r²SCAN+rVV10": 2.92, "HSE06": 3.68}}}}, "lowest_free_path_found": {"search": "PET-MAD relaxed 10 paths, towards 1 reversed state. The one that was kept, by its r²SCAN+rVV10 top, began as the route by the layered hexagonal structure, taken by single columns. It has 22 high summits in PET-MAD, of which r²SCAN+rVV10 refined 1.", "barrier_meV_per_formula_unit": {"r²SCAN+rVV10": 71.6, "r²SCAN": 67.2, "PBEsol": 71.6, "LDA": 75.4, "HSE06": 67.5}, "r²SCAN+rVV10": {"barrier_eV_per_cell": 3.44, "barrier_over_the_lowest_uniform_one": 0.13, "columns_at_the_top": {"under a fifth of the way": 6, "on their way": 2, "over four fifths of the way": 16}}, "top": {"r²SCAN+rVV10": {"a_A": 3.055, "c_A": 5.19, "c_over_a": 1.699, "mean_u": 0.5509, "least_and_most_buckling_of_a_column_A": [-0.7, 0.75], "volume_per_cation_site_A3": 20.97, "by_element": {"Al": {"coordination": 3.9, "bond_A": 1.861, "bader_charge_e": 2.5}, "Zr": {"coordination": 3.9, "bond_A": 2.025, "bader_charge_e": 2.31}, "N": {"coordination": 3.8, "bond_A": 1.867, "bader_charge_e": -2.44}}, "mean_stress_in_the_plane_GPa": -13.4}, "gap_eV": {"r²SCAN+rVV10": 3.33, "HSE06": 4.16}}}, "changes": {"from": "AlN with Zr on 6.25% of the cation sites and compensating vacancies on 2.08% of the cation sites, as a (0001) film at 0% biaxial strain", "the barrier to uniform reversal by the layered hexagonal structure, in meV per formula unit": {"r²SCAN+rVV10": 222.7, "r²SCAN": 216.9, "PBEsol": 219.5, "LDA": 229.6, "HSE06": 219.7, "methods_agree_on_the_sign": "yes"}, "the barrier on the lowest free path found, in meV per formula unit": {"r²SCAN+rVV10": -9.4, "r²SCAN": -11.2, "PBEsol": -7.3, "LDA": -5.8, "HSE06": -10.9, "methods_agree_on_the_sign": "yes"}, "the polarisation that reverses by the layered hexagonal structure, in μC/cm²": {"r²SCAN+rVV10": 16.9, "r²SCAN": 16.7, "PBEsol": 17.6, "LDA": 17.9, "methods_agree_on_the_sign": "yes"}}, "r²SCAN+rVV10_structure_at_the_top_by_the_layered_hexagonal_structure": {"cell_A": [[9.164, 0.0, 0.0], [0.0, 10.581, 0.0], [0.0, 0.0, 9.322]], "fractional_positions": {"Al": "0.9982 0.0014 0.9711; 0.1646 0.2554 0.9720; 0.0001 0.1683 0.2106; 0.1607 0.4194 0.2198; 0.9962 0.0031 0.4651; 0.1613 0.2581 0.4698; 0.9986 0.1709 0.7284; 0.1654 0.4192 0.7227; 0.9977 0.5026 0.9697; 0.1670 0.7461 0.9673; 0.0004 0.6649 0.2249; 0.1637 0.9136 0.2031; 0.9931 0.4961 0.4707; 0.1620 0.7456 0.4695; 0.0021 0.6636 0.7122; 0.1626 0.9170 0.7334; 0.3324 0.9995 0.9684; 0.5013 0.2493 0.9913; 0.3282 0.1670 0.2054; 0.5020 0.4143 0.2064; 0.5039 0.2576 0.4544; 0.3310 0.1685 0.7367; 0.3317 0.5041 0.9944; 0.4976 0.7467 0.9436; 0.3322 0.6692 0.2353; 0.5006 0.9149 0.2027; 0.3366 0.4979 0.4530; 0.5086 0.7426 0.4844; 0.3295 0.6685 0.7024; 0.5015 0.9177 0.7301; 0.6686 0.9984 0.9679; 0.8305 0.2488 0.9698; 0.6686 0.1644 0.2180; 0.8287 0.4126 0.1798; 0.6702 0.9996 0.4665; 0.8334 0.2503 0.4690; 0.6682 0.1648 0.7206; 0.8325 0.4197 0.7601; 0.8371 0.7526 0.9430; 0.8347 0.9173 0.2212; 0.6747 0.4960 0.4693; 0.8315 0.7489 0.4845; 0.6728 0.6657 0.7320; 0.8364 0.9213 0.7123", "Zr": "0.3327 0.0018 0.4689; 0.5127 0.4242 0.7604; 0.6696 0.6515 0.1747", "N": "0.0010 0.0018 0.2142; 0.1653 0.2522 0.2175; 0.0007 0.1674 0.4711; 0.1650 0.4234 0.4641; 0.0016 0.0044 0.7219; 0.1667 0.2529 0.7241; 0.0016 0.1672 0.9679; 0.1669 0.4206 0.9785; 0.9929 0.5005 0.2104; 0.1655 0.7487 0.2237; 0.9970 0.6626 0.4740; 0.1512 0.9096 0.4663; 0.9998 0.4989 0.7302; 0.1656 0.7529 0.7130; 0.0003 0.6692 0.9628; 0.1661 0.9150 0.9703; 0.3321 0.9989 0.2189; 0.4979 0.2453 0.2177; 0.3324 0.1848 0.4688; 0.5008 0.4195 0.4723; 0.3311 0.0001 0.7184; 0.5003 0.2409 0.7270; 0.3307 0.1660 0.9736; 0.4975 0.4172 0.9869; 0.3332 0.5011 0.2257; 0.4937 0.7520 0.2125; 0.3344 0.6679 0.4688; 0.5132 0.9073 0.4713; 0.3259 0.5059 0.7207; 0.5001 0.7490 0.7166; 0.3330 0.6678 0.9689; 0.4987 0.9161 0.9612; 0.6658 0.9974 0.2176; 0.8336 0.2468 0.2082; 0.6656 0.1657 0.4646; 0.8381 0.4097 0.4700; 0.6676 0.9990 0.7171; 0.8305 0.2517 0.7303; 0.6642 0.1632 0.9743; 0.8299 0.4170 0.9699; 0.6696 0.4803 0.2524; 0.8423 0.7542 0.2147; 0.6711 0.6646 0.4657; 0.8348 0.9163 0.4685; 0.6871 0.5067 0.6861; 0.8378 0.7544 0.7138; 0.6687 0.6691 0.9487; 0.8344 0.9176 0.9649"}}, "run_times": ["one route's r²SCAN+rVV10 relaxations and elastic bands in our DFT code, with starts and steps from PET-MAD (95 atoms): 764 s on 4 vCPUs (AMD EPYC).", "a search for paths with PET-MAD, and its r²SCAN+rVV10 saddles in our DFT code (95 atoms): 3,074 s on 8 vCPUs (AMD EPYC).", "a search for paths with PET-MAD, and its r²SCAN+rVV10 saddles in our DFT code (95 atoms): 7,002 s on 16 vCPUs (AMD EPYC 9755).", "r²SCAN+rVV10 single points in our DFT code, with a search for lower electronic states and Bader charges (95 atoms): 376 s on 8 vCPUs (AMD EPYC 9755).", "the phases, bands and saddle relaxed again in r²SCAN, in our DFT code, with steps from PET-MAD (95 atoms): 375 s on 8 vCPUs (AMD EPYC 9755).", "r²SCAN single points in our DFT code, with a search for lower electronic states (95 atoms): 183 s on 8 vCPUs (AMD EPYC 9755).", "the phases, bands and saddle relaxed again in PBEsol, in our DFT code, with steps from PET-MAD (95 atoms): 301 s on 8 vCPUs (AMD EPYC 9755).", "PBEsol single points in our DFT code, with a search for lower electronic states (95 atoms): 35 s on 8 vCPUs (AMD EPYC 9755).", "the phases, bands and saddle relaxed again in LDA, in our DFT code, with steps from PET-MAD (95 atoms): 374 s on 8 vCPUs (AMD EPYC 9755).", "LDA single points in our DFT code, with a search for lower electronic states (95 atoms): 36 s on 8 vCPUs (AMD EPYC 9755).", "HSE06 single points in our DFT code, with a search for lower electronic states (95 atoms): 22 s on one H100.", "r²SCAN+rVV10 single points in our DFT code, with a search for lower electronic states and Berry phases (95 atoms): 230 s on 8 vCPUs (AMD EPYC).", "r²SCAN single points in our DFT code, with a search for lower electronic states and Berry phases (95 atoms): 271 s on 8 vCPUs (AMD EPYC 9755).", "PBEsol single points in our DFT code, with a search for lower electronic states and Berry phases (95 atoms): 98 s on 8 vCPUs (AMD EPYC 9755).", "LDA single points in our DFT code, with a search for lower electronic states and Berry phases (95 atoms): 64 s on 8 vCPUs (AMD EPYC 9755)."]}